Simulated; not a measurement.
{"formula": "SrGaSnH", "space_group": "P3m1", "property": "effective masses", "method": {"name": "r²SCAN without spin–orbit coupling or phonons, as the bare bands' conductivity masses, averaged over each edge's carriers at 300 K", "program": "The DFT code and BoltzTraP2 26.3.1", "known_error": "In our tests against HSE06 with spin–orbit coupling, r²SCAN's mean masses were 8% off for the electrons of 12 semiconductors and 13% off for the holes of nine, which were mostly too light."}, "notes": ["A carrier's mass is the harmonic mean over directions.", "The distance to the next band is the least at one k-point, among the states within 0.1 eV of the edge.", "Spin–orbit coupling on its heavy atoms can change the masses markedly.", "Spin–orbit coupling splits a degenerate valence top, and can make the holes' density-of-states mass lighter.", "Coordinates of k are in the reciprocal axes of the conventional cell.", "The remaining notes are on the crystal's structure and ground state.", "With spin–orbit coupling a gap in r²SCAN is usually too narrow, so it needn't be nearer the real one than the gap without."], "structure": {"cell": {"a": 4.447, "c": 5.164}, "sites": [["Sr", "1a", 0, 0, 0], ["Ga", "1b", "1/3", "2/3", 0.403], ["Sn", "1c", "2/3", "1/3", 0.5471], ["H", "1b", "1/3", "2/3", 0.0708]], "relaxed_in": "r²SCAN", "starting_structure": "a calculated one from the Materials Project"}, "values": {"electron_mass_mₑ": 0.24, "electron_masses_by_direction_mₑ": {"in the ab plane": 0.17, "along c": 1.2}, "electron_density_of_states_mass_mₑ": 1.9, "effective_density_of_conduction_states_at_300_K_per_cm3": 6.5e+19, "conduction_bottom_at": "near k = (0.43, 0, 0.12)", "distance_to_the_next_conduction_band_eV": 0.67, "hole_mass_mₑ": 0.18, "hole_masses_by_direction_mₑ": {"in the ab plane": 0.13, "along c": 0.78}, "hole_density_of_states_mass_mₑ": 0.37, "effective_density_of_valence_states_at_300_K_per_cm3": 5.6e+18, "valence_top_at": "A", "distance_to_the_next_valence_band_eV": 0.0}, "ground_state": {"method": "r²SCAN", "program": "dft", "energy_above_hull_meV_per_atom": 0, "magnetic_order": "none"}, "notes_on_the_results": {"notes": ["Two bands meet at the valence top, to within 5 meV.", "The remaining notes are on the crystal's structure and ground state.", "At its size, the gap in r²SCAN is typically 20 to 40% too narrow, by our tests, and can be under half the real one."]}, "run_times": {"this_property": ["r²SCAN single point with band energies, 6 runs (4 atoms, 288 k-points): from 6 s (bands at 1 k-point) to 14 s (bands at 320 k-points) on 4 vCPUs, summing to 64 s.", "BoltzTraP2, band interpolation and Boltzmann transport (4 atoms, 4 bands, 578 irreducible k-points): 8 s on 4 vCPUs (Intel Xeon).", "Together these used 4.8 vCPU-minutes."]}}